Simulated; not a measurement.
{"formula": "C12H14N6Ni", "space_group": "P-1", "property": "refractive index and optical absorption", "method": {"name": "r²SCAN+rVV10 by independent particles, moved to HSE06's gap, without excitons, local fields, phonons or spin–orbit coupling", "program": "dft", "known_error": "In our tests on three crystals of molecules or rare-gas atoms the refractive index was 6 to 9% too high, partly because their relaxed cells are denser than the measured ones."}, "notes": ["The onsets rest on HSE06's gap, which is too narrow in such crystals, and leave out excitons, which lower a real edge and so take back much of that error, or reverse it. In our two tests, that gap lay 0.3 and 0.4 eV above the measured edge of absorption.", "Coordinates of k are in the reciprocal axes of the conventional cell.", "The remaining notes are on the crystal's structure and ground state.", "In a crystal of molecules, the gap in r²SCAN+rVV10 was typically 35 to 45% narrower than by G₀W₀ in our tests."], "values": {"refractive_index_at_long_wavelengths": 1.72, "electronic_permittivity": 2.97, "refractive_index_at_589_nm": 1.76, "refractive_index_at_589_nm_by_polarisation": {"at 30° from b": 1.56, "at 46° from a": 1.83, "at 48° from c": 1.86}, "birefringence_at_long_wavelengths": 0.286, "birefringence_at_589_nm": 0.307, "abbe_number": 31, "onset_of_direct_absorption_at_1_per_μm_eV": 4.5, "onset_above_band_gap_eV": 0.01, "onset_of_direct_absorption_at_10_per_μm_eV": 4.67, "direct_absorption_at_589_nm_per_μm": 0, "efficiency_of_an_ideal_solar_cell_0.5_μm_thick_by_direct_absorption_percent": 0.0}, "structure": {"cell": {"a": 6.146, "b": 7.123, "c": 7.822, "alpha": 72.66, "beta": 89.58, "gamma": 79.39}, "sites": [["Ni", "1a", 0, 0, 0], ["C", "2i", 0.0644, 0.3805, 0.1758], ["C", "2i", 0.1366, 0.4848, 0.8612], ["C", "2i", 0.1328, 0.2539, 0.3646], ["C", "2i", 0.1919, 0.83, 0.1841], ["C", "2i", 0.201, 0.3654, 0.0352], ["C", "2i", 0.2067, 0.9673, 0.8372], ["N", "2i", 0.308, 0.72, 0.3031], ["N", "2i", 0.3351, 0.9446, 0.7316], ["N", "2i", 0.3493, 0.2893, 0.4216], ["H", "2i", 0.01, 0.2867, 0.4581], ["H", "2i", 0.1555, 0.0943, 0.3785], ["H", "2i", 0.2445, 0.4713, 0.7532], ["H", "2i", 0.3581, 0.2607, 0.0608], ["H", "2i", 0.3493, 0.4411, 0.3916], ["H", "2i", 0.3835, 0.2197, 0.5562], ["H", "2i", 0.4769, 0.2224, 0.3581]], "relaxed_in": "r²SCAN+rVV10", "starting_structure": "a measured one from the Crystallography Open Database"}, "ground_state": {"method": "r²SCAN+rVV10", "program": "dft", "energy_above_hull_meV_per_atom": 193, "magnetic_order": "none"}, "notes_on_the_results": {"notes": ["Every transition is moved up by 1.40 eV, which makes the least direct gap 4.49 eV, as in HSE06. That is also its band gap.", "The transition across r²SCAN+rVV10's least direct gap, at the zone-boundary point k = (0.5, 0, −0.5), is weak: its Kane energy 2|p|²/m is 0.45 eV, as a mean over polarisations. The first transition at that point whose mean Kane energy is 1 eV or more lies 2.07 eV higher.", "Some polarisation reaches 1 per μm at 4.49 eV, and at 5.40 eV all of them do, a spread of 0.90 eV. The first polarisation lies at 8° from b and the last at 22° from b, 23° apart.", "Up to 11 eV, the mean ε₂, smoothed by 0.1 eV, has 6 peaks, of which the lowest in energy and the most prominent are 0.79 at 4.7 eV, 3.8 at 6.5 eV, 2.7 at 7.4 eV and 4.2 at 8.7 eV.", "The remaining notes are on the crystal's structure and ground state.", "Its volume ends 5% smaller than in the measured structure from which it began. The calculation leaves out thermal and zero-point expansion."]}, "run_times": {"this_property": ["HSE06 single point with band energies (33 atoms, 18 k-points, bands at 6 k-points): 16 s on 16 vCPUs (AMD EPYC).", "r²SCAN+rVV10 single point with independent-particle optics (33 atoms, 60 k-points, 139 bands, k·p interpolation between the k-points): 31 s on 16 vCPUs (AMD EPYC).", "r²SCAN+rVV10 single point with independent-particle optics (33 atoms, 60 k-points, 1 k-point for the optics, 52 empty bands): 18 s on 16 vCPUs (AMD EPYC).", "Together these used 17 vCPU-minutes."]}}